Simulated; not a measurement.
{"formula": "Cd3ZnS4", "space_group": "P-43m", "property": "quasiparticle band gap", "method": {"name": "G₀W₀ from r²SCAN, without phonons or spin–orbit coupling, but for the values that name the coupling", "program": "dft", "known_error": "In our tests on 44 semiconductors without heavy atoms, none an oxide, G₀W₀ from r²SCAN missed the measured band gap by 0.15 eV on average, and was more often too wide."}, "notes": ["For the gap with spin–orbit coupling, each band edge is moved as the coupling moves it in r²SCAN.", "The DFT code gives the quasiparticle levels, and our own scripts extrapolate them in plane waves and k-points and interpolate them onto a denser mesh of k-points."], "values": {"band_gap_eV": 2.53, "gap_type": "direct", "valence_top_at": "Γ", "conduction_bottom_at": "Γ", "least_direct_gap_eV": 2.53, "numerical_error_eV": 0.06, "quasiparticle_weight_at_valence_top": 0.77, "quasiparticle_weight_at_conduction_bottom": 0.81, "gap_between_the_same_states_in_r²SCAN_eV": 1.74, "gap_between_the_same_states_with_bare_exchange_eV": 8.2, "band_gap_with_spin_orbit_eV": 2.51, "least_direct_gap_with_spin_orbit_eV": 2.51}, "structure": {"cell": {"a": 5.753}, "sites": [["Cd", "3c", 0, 0.5, 0.5], ["Zn", "1a", 0, 0, 0], ["S", "4e", 0.2365, 0.2365, 0.2365]], "relaxed_in": "r²SCAN", "starting_structure": "a calculated one from the Materials Project"}, "ground_state": {"method": "r²SCAN", "program": "dft", "energy_above_hull_meV_per_atom": 13, "band_gap_eV": 1.74, "magnetic_order": "none"}, "notes_on_the_results": {"notes": ["On 64 k-points, with the screening and the empty bands cut off at 100 eV, G₀W₀'s gap is an unconverged 2.40 eV. Extrapolating the mesh, from 32 and 64 points, changes that by +0.01 eV. Extrapolating the basis, by runs with harder PAW files and cutoffs of up to 260 eV on a coarser mesh, and by a remainder that is fitted to higher cutoffs in small cells, changes it by +0.12 eV. The numerical error is about ±0.06 eV, mostly from the basis.", "Spin–orbit coupling changes r²SCAN's gap by under 0.02 eV."]}, "run_times": {"this_property": ["G₀W₀@r²SCAN quasiparticle energies with their ground state, 7 runs (8 atoms): from 7 s (4 k-points, 480 bands, 100 eV screening cutoff) to 53 s (4×4×4 k-mesh, 480 bands, 100 eV screening cutoff) on 4 vCPUs (AMD EPYC), summing to 2.7 min.", "r²SCAN single point with band energies, 2 runs (8 atoms, 54 k-points, bands at 3 k-points): 5 to 6 s each on 4 vCPUs (AMD EPYC).", "r²SCAN+SOC single point with band energies (8 atoms, 54 k-points, with a search for the band edges over many further k-points): 9 s on 16 vCPUs (AMD EPYC).", "Together these used 14 vCPU-minutes."]}}